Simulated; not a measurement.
{"formula": "As2O5", "space_group": "P2_12_12_1", "property": "point defect", "of": {"defect": "Sb on As's site", "site": ["As", "4a", 0.1221, 0.6528, 0.902]}, "method": {"name": "r²SCAN supercell at one k-point, searched from several starting structures in PBEsol, corrected for its size, and set against HSE06's band edges", "program": "VASP 6.6.1, with our DFT code for the band edges and the permittivity, and pydefect 0.10.1 for the correction"}, "notes": ["An electron that might trap itself beside it wasn't sought. Only the nearest neighbours are listed, so longer bonds may be left out. HSE06 often makes so wide a gap too narrow, by a few tenths of an eV or, in the widest, by over 2 eV, so levels may lie further from one edge or both than is given, and one just inside the true gap may be missed. The edges' error also passes into the formation energies of charged states, and of those with a shallow or localised carrier.", "The remaining notes are on the crystal's structure and ground state.", "The gap in r²SCAN is typically 20 to 30% too narrow, by our tests."], "caution": "Some of these results are doubtful; see the notes after them.", "values": {"host_band_gap_eV": 3.77, "stable_charges": [0], "transition_levels": [], "formation_energy_with_fermi_level_at_valence_band_top_eV": {"0": 0.24}, "formation_energy_with_fermi_level_in_mid_gap_eV": 0.24, "growth_for_these_energies": {"chemical_potentials_from_elements_at_0_K_eV": {"Sb": -2.9, "As": -1.65}, "in_equilibrium_with": ["solid AsO₂ from the Materials Project", "solid SbO(AsO₄) from the Materials Project"]}}, "structure": {"cell": {"a": 4.643, "b": 8.49, "c": 8.692}, "sites": [["As", "4a", 0.1156, 0.0326, 0.284], ["As", "4a", 0.1221, 0.6528, 0.902], ["O", "4a", 0.0492, 0.0049, 0.4748], ["O", "4a", 0.0965, 0.3161, 0.5408], ["O", "4a", 0.1392, 0.1088, 0.7538], ["O", "4a", 0.1755, 0.52, 0.3306], ["O", "4a", 0.2109, 0.2233, 0.2525]], "relaxed_in": "r²SCAN", "starting_structure": "a measured one from the Crystallography Open Database"}, "ground_state": {"method": "r²SCAN", "program": "our DFT code", "energy_above_hull_meV_per_atom": 0, "magnetic_order": "none"}, "notes_on_the_results": {"notes": ["Charges from +2 to −2 were calculated, in a supercell of 84 atoms whose images lie 9.7 Å apart. There, at one mean-value k-point, away from Γ, VASP relaxed 17 defect structures with PBEsol, and then, with r²SCAN, the best at each charge that the defect held. A relaxation stops, often at its first step in the second functional, once it is predicted to gain under 4 meV more in the first or 8 meV in the second, and that gain is counted. One that runs out of steps may have up to 50 meV left. The size correction (after Kumagai and Oba) uses a static permittivity of 7.9 to 10.5 by axis. Of two sites it is on the one that is lowest at a charge of 0, by 1.20 eV in PBEsol. Its other charges were started only there, and on another site its levels may differ.", "Aligned by the mean electrostatic potential, HSE06's valence-band top lies 0.91 eV below r²SCAN's, and its conduction-band bottom 0.38 eV above r²SCAN's, whose gap is 2.48 eV with the supercell's settings. Unless it is said below, a deep level stays put while those edges move, so its depth changes by that edge's shift.", "At a charge of 0, it has 6 O at 1.93 to 1.97 Å, where As had 6 O at 1.79 to 1.86 Å. At a charge of +1 the defect has the localised hole. 72% of its orbital is on one O, with 11% on another O nearby. The first O's 2 bonds to As, of 1.79 Å, lengthen by between 0.10 and 0.13 Å.", "By these energies the crystal can't form from O₂ at 1000 K and 1 bar (−1.10 eV for O), so the growth that needs the least of that gas is taken, whether or not it is the best.", "The following capture's numbers are only for information, and aren't settled, since the energy of one of its two charges isn't. At a charge of +1 the defect can capture an electron from the conduction-band bottom, which frees 2.93 eV. The atoms then move, by 2.9 amu^½ Å in mass-weighted distance, and give 1.27 eV to phonons, so the emission peaks at 1.65 eV. Of that relaxation, 0.30 eV is the correction for the cell's size, mostly for the ions' polarisation beyond it. The motion and its forces are only those within the cell. By the forces that set off that motion, the phonons' mean energy is 62 meV, and so the Huang–Rhys factor is 20. That makes the band 0.66 eV wide at half its height in the cold, and 0.73 eV at 300 K. The two states' parabolas cross 0.54 eV up, which is the classical barrier to capture without light. Any error in HSE06's gap passes into these energies.", "A hole traps itself beside it by 0.84 eV, and in the perfect crystal by 0.84 eV, so the defect hardly binds it, and the energy and levels at a charge of +1 aren't counted.", "These numbers aren't settled, and are only for information. With the Fermi level at the valence-band top, the formation energy came out at 0.41 eV at a charge of +2 and −0.60 eV at +1. A localised carrier's energy is from an orbital of the distorted cell without it, and moves with its band edge from r²SCAN to HSE06. Counted from the valence-band top, the runs put the level (+1/0) at 0.84 eV."], "on_the_method": {"known_error": "This sort of defect wasn't checked systematically, but donors' levels deeper than 0.1 eV were 0.4 eV from measured ones on average, and anion vacancies' 0.6 eV; formation energies were 0.5 eV off for Schottky and Frenkel pairs, nearly all in halides, and a like calculation of neutral oxygen vacancies was 0.8 eV off."}}, "run_times": {"this_property": ["Our DFT code, r²SCAN single point (28 atoms, 45 k-points): 20 s on 4 vCPUs (Intel Xeon).", "Our DFT code, HSE06 single point (28 atoms, 45 k-points): 86 s on 16 vCPUs (AMD EPYC).", "Our DFT code, r²SCAN single point with band energies (28 atoms, 72 k-points, bands at 4 k-points): 37 s on 4 vCPUs (Intel Xeon).", "Our DFT code, r²SCAN DFPT Γ-point phonons, permittivity and Born charges with their ground state (28 atoms, 54 k-points, further k-points of its own for the field's response): 2.8 min on 16 vCPUs (AMD EPYC).", "pydefect, finite-size charge corrections, 20 runs: 2 to 6 s each on 4 vCPUs (AMD EPYC), summing to 53 s.", "Its runs, timed or not, include those on the perfect crystal, and any on an element, but not those behind its hull of competing phases."]}}